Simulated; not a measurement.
{"formula": "GaTe", "space_group": "P-6m2", "property": "surface energy and band edges", "of": {"face": "(0 0 0 1)", "terminations": ["Te, with Ga at 1.26 Å beneath it as cut", "Te, with Ga at 1.26 Å beneath it as cut"]}, "method": {"name": "r²SCAN+rVV10 on a slab, with HSE06 for the band edges that are marked so", "program": "dft", "known_error": "In our tests on ten faces, ionisation energies were on average 0.4 eV off in HSE06 and 0.8 in r²SCAN, and up to 1.1 and 1.7 too low (MgO), and seven faces' affinities 0.3 and 0.4 eV off on average, and up to 0.9 and 1.2; the surface energy is untested."}, "notes": ["Layers, chains or molecules can stay where the learned potential left them, with forces under the limit, so the outer atoms' moves are unsure.", "The cut breaks no bond between nearest neighbours.", "The slab's two sides end in the same planes, but their atoms may lie differently, so its energy and stress are their means, and any pair of numbers has one for each.", "The slab is bare and stoichiometric. A learned potential (PET-OMat) chose its cut and starting positions, from which r²SCAN+rVV10 relaxed it, with its middle held. A reconstruction may have been missed.", "The values leave out spin–orbit coupling.", "The remaining notes are on the crystal's structure and ground state.", "Without spin–orbit coupling, a narrow gap in r²SCAN+rVV10 of a compound of Sb, Te, Hg or Tl can be too wide as well as too narrow."], "values": {"mean_surface_energy_J_per_m2": 0.12, "cleavage_energy_meV_per_A2": 15.5, "ionisation_energy_eV": [4.66, 4.62], "electron_affinity_eV": [3.96, 3.92], "ionisation_energy_hse06_eV": [4.84, 4.8], "electron_affinity_hse06_eV": [3.76, 3.72], "mean_tensile_surface_stress_averaged_over_directions_N_per_m": 0.1, "outer_atoms_move_out_from_slab_middle_A": [{"Te": 0.0}, {"Te": 0.0}]}, "measured": ["Measured on GaTe (C2/m): ionisation energy 4.95 eV."], "structure": {"cell": {"a": 4.071, "c": 16.916}, "sites": [["Ga", "2g", 0, 0, 0.0717], ["Ga", "2h", "1/3", "2/3", 0.4283], ["Te", "2g", 0, 0, 0.354], ["Te", "2i", "2/3", "1/3", 0.1461]], "relaxed_in": "r²SCAN+rVV10", "starting_structure": "a calculated one from the Alexandria database", "slab": {"atoms": 16, "thickness_A": 33.8, "surface_cell": {"a": 4.07, "b": 4.07, "gamma": 120.0}}}, "ground_state": {"method": "r²SCAN+rVV10", "program": "dft", "energy_above_hull_meV_per_atom": 0, "magnetic_order": "none"}, "run_times": {"this_property": ["The learned potential PET-OMat, first guess at the structure, which DFT may not use (8 atoms): 12 s on 4 vCPUs (AMD EPYC).", "The learned potential PET-OMat, screening and relaxations of candidate slabs (at most 128 atoms, 14 faces): 4.8 min on 16 vCPUs (AMD EPYC).", "r²SCAN+rVV10 single point, 5 runs: from 8 s (8 atoms, 49 k-points, cell with vacuum) to 24 s (16 atoms, 49 k-points, cell with vacuum) on 4 vCPUs (AMD EPYC), summing to 68 s.", "r²SCAN+rVV10 relaxation in a fixed cell (8 atoms, 36 k-points, cell with vacuum, 2 steps): 8 s on 4 vCPUs (AMD EPYC).", "r²SCAN+rVV10 relaxation in a fixed cell (16 atoms, 36 k-points, cell with vacuum, 2 steps): 8 s on 16 vCPUs (AMD EPYC).", "r²SCAN+rVV10 single point with band energies (16 atoms, 49 k-points, bands at 16 k-points, cell with vacuum): 13 s on 16 vCPUs (AMD EPYC).", "r²SCAN+rVV10 single point with band energies (8 atoms, 98 k-points, bands at 1 k-point): 9 s on 4 vCPUs (AMD EPYC).", "HSE06 single point with band energies (8 atoms, 98 k-points, bands at 1 k-point): 50 s on 16 vCPUs (AMD EPYC).", "HSE06 single point (8 atoms, 16 k-points, cell with vacuum): 11 s on 16 vCPUs (AMD EPYC).", "Together these used 1.8 vCPU-hours."]}}